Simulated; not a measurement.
{"formula": "RbAu4Ga4", "space_group": "I4/m", "property": "optical response and colour of a metal", "method": {"name": "r²SCAN", "program": "dft", "known_error": "In our tests on 21 metals, its reflectance near 633 nm missed the measured one by 4 percentage points in the median, but by 19 to 28 in copper, TiN and AuAl₂, and in an earlier test by 38 in VN."}, "notes": ["The spectrum is that of independent particles, without local fields or spin–orbit coupling. The free electrons' damping isn't calculated, but taken as 0.1 eV. The transitions between bands are smeared by 0.1 eV, and their lifetimes, which would smooth peaks and dips, are left out.", "A reflectance is a flat surface's at normal incidence, and the colour is that of its mirror reflection in daylight. They and ε are means over polarisations. The film is free-standing and has that mean ε, and the sunlight is AM1.5G. The sphere is far smaller than the wavelength, and a value for a range is a mean over photon energy.", "r²SCAN puts the filled d bands of Au too high, so any transitions from them begin too low, in a true metal by some tenths of an eV.", "The lowest plasmon is taken as the first energy at which ε₁ rises through zero with an ε₂ under 2, or under 5 if that zero is sharp. The strongest peak of energy loss can lie far higher. Over 8 eV ε₁ often grazes zero, so the plasmon can be many eV wide, and another zero could have counted. Its energy hasn't been tested against measurement."], "structure": {"cell": {"a": 8.952, "c": 4.842}, "sites": [["Rb", "2a", 0, 0, 0], ["Au", "8h", 0.1917, 0.3277, 0], ["Ga", "8h", 0.1148, 0.6084, 0]], "relaxed_in": "r²SCAN", "starting_structure": "a calculated one from the Alexandria database"}, "values": {"unscreened_plasma_energy_of_free_electrons_eV": 3.91, "least_unscreened_plasma_energy_over_polarisations_eV": 3.6, "polarisation_of_plasmon_and_onset": "along c", "lowest_plasmon_eV": 10.37, "interband_onset_eV": null, "reflectance_percent": {"450 nm": 63, "550 nm": 65, "633 nm": 59, "650 nm": 59}, "permittivity_at_633_nm": {"ε1": 2.1, "ε2": 32}, "interband_ε2": {"0.5 eV": 12, "0.75 eV": 20, "1 eV": 31, "1.25 eV": 29, "1.5 eV": 29, "2 eV": 32, "3 eV": 12, "5 eV": 4.1}, "colour_CIELAB": {"L*": 84, "a*": -3, "b*": 0, "C*": 3}, "sunlight_absorbed_by_an_opaque_piece_percent": 41, "daylight_through_a_10_nm_film_percent": 15, "width_of_hyperbolic_range_eV": 0.0, "absorption_of_a_small_sphere_in_water_um2_per_um3": {"400 to 700 nm": 13, "700 to 1350 nm": 4.0}, "mean_interband_ε2_from_800_to_2500_nm": 25}, "ground_state": {"method": "r²SCAN", "program": "dft", "energy_above_hull_meV_per_atom": 0, "magnetic_order": "none"}, "notes_on_the_results": {"notes": ["The free electrons' plasma energy is 3.91 eV (3.6 across c and 4.5 along c). The plasmon is given for light polarised along c, where the crystal conducts best. That polarisation's ε₁ first rises through zero at 0.61 eV, but with an ε₂ of 24 that is too damped to count as a plasmon. The lowest zero that is sharp, or has little loss, is the plasmon at 10.37 eV.", "Up to 8 eV, the mean ε₂ of the transitions between bands has a local peak of 32 at 2.0 eV. For light polarised along c, the ε₂ of the transitions between bands is already over 1 at 0.3 eV, the lowest energy that is looked at, so no onset is given. A clear window, in which it stays under 1 just above the plasmon, is looked for only where the plasmon lies under 5 eV.", "At 633 nm, by axis, ε is 3.8 + 28i across c and −1.2 + 38i along c. Depending on the polarisation, it reflects 57% across c and 64% along c, a contrast of 7 points.", "The absorption of a small sphere of it in water has no strong, clear peak between 0.5 and 5 eV, but rises to 121 μm² per μm³ by 5 eV. The sphere's plasmon needs ε₁ near −3.5 and a small ε₂.", "From 1.71 eV to 2.10 eV, ε₁ is negative for one polarisation and positive for another. But to count as hyperbolic it has to be larger in size than ε₂ in both, and no such range is 0.05 eV wide. Within that stretch it comes nearest at 2.03 eV, where ε is 2.0 + 28i across c and −3.0 + 41i along c."]}, "run_times": {"this_property": ["r²SCAN single point with independent-particle optics (9 atoms, 320 k-points, 80-point k-mesh for the optics, 125 bands, k·p interpolation between the k-points): 2.0 min on 4 vCPUs (Intel Xeon)."]}}